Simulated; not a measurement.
{"formula": "BaLa4S6", "space_group": "Cmcm", "property": "band gap", "method": {"name": "HSE06, without phonons or spin–orbit coupling", "program": "dft", "known_error": "In our tests HSE06 closed several narrow gaps, of up to 0.3 eV, and an optical one of 0.75 eV. A zero can also be false where the real crystal has a lower symmetry."}, "notes": ["The calculation keeps the crystal's symmetry, so it could miss a gap that needs orbitals or charges to order, or atoms to pair."], "values": {"band_gap_eV": 0.0}, "structure": {"cell": {"a": 4.179, "b": 13.794, "c": 21.059}, "sites": [["Ba", "4c", 0, 0.1589, 0.25], ["La", "8f", 0, 0.0949, 0.6301], ["La", "8f", 0, 0.3625, 0.5414], ["S", "4a", 0, 0, 0], ["S", "4c", 0, 0.8221, 0.25], ["S", "8f", 0, 0.2693, 0.0876], ["S", "8f", 0, 0.4586, 0.6612]], "relaxed_in": "r²SCAN+rVV10", "starting_structure": "a calculated one from the Alexandria database"}, "ground_state": {"method": "r²SCAN+rVV10", "program": "dft", "energy_above_hull_meV_per_atom": 41, "band_gap_eV": 0.0, "magnetic_order": "none"}, "run_times": {"this_property": ["HSE06 single point with band energies (22 atoms, 20 k-points, bands at 6 k-points): 50 s on 32 vCPUs (AMD EPYC)."]}}